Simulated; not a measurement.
{"film": "amorphous In–Ga–Zn oxide (In:Ga:Zn = 2:1:1)", "defect": "one added H", "method": "Plane-wave PAW DFT in VASP 6.6.1, with the potentials In_d, Ga_d_GW, Zn, O and H, at 450 eV, in a periodic amorphous cell of about 72 metal atoms, made self-consistent at the one k-point (¼, ¼, ¼). Each run begins with a rough one in PBEsol, which in a charged cell gives a BRMIX warning, as it starts from neutral atoms. Every run is a single point at a structure that r²SCAN relaxed in our DFT code, in a cell that a learned potential had quenched. A defect's structure is a minimum from a search about one site. It needn't be the lowest there, nor its charge the stable one. The cell has one defect for about 100 O, and a uniform background cancels any charge. Its O are matched to the perfect film's by the least movement, which also names any vacant site, and a distance from the defect is from the nearest of that site and its H. r²SCAN and LAK are meta-GGAs, and HSE06 is a screened hybrid. A quadrupole coupling, as NMR sees it, is C_Q = eQV_zz/h, where V_zz is the largest principal value in size of the electric field gradient at the nucleus, with the atoms at rest and no spin. η is that tensor's asymmetry, from 0 to 1, and near 1 the sign of C_Q means little. Q is 2.85783 for ²H, −25.58 for ¹⁷O, 772 for ¹¹⁵In, 107 for ⁷¹Ga and 122 for ⁶⁷Zn, in mb (Pyykkö, Mol. Phys. 116, 1328, 2018), the last good to 8%. The cores are frozen, so their polarisation is left out. The atoms described are any H, any hydroxyl's O, the nearest metal to any H on metal and, where electrons are trapped, the nearby metal or pair of metals whose spheres gain most s electrons in r²SCAN. Beside an H, those must also match the metals that hold the electrons in our DFT code. If that leaves no O or no metal, the most changed one is added, which is that within 4 Å whose 1s level the defect moves most, up or down. In, Ga and Zn count as bonded to O within 2.65, 2.35 and 2.5 Å, and to H within 2.45, 2.2 and 2.25, and H to O within 1.3.", "film's_making": "The film is modelled by 8 cubic, periodic and stoichiometric cells of 171 atoms, with no surface and no hydrogen of their own. A learned potential cooled each from a melt, at 10 K/ps from 1,900 to 700 K, at no pressure. r²SCAN relaxed the cells to zero pressure, though a cube keeps a shear stress of about 1 GPa, and aged them: it put a vacancy (neutral, and +2) or a proton at each O, or a hydride beside each metal atom, relaxed, undid that and relaxed again, and kept any form that was over 0.04 eV lower with no O–O or metal–metal bond. A wider search can still find lower ones. A sputtered or ALD film isn't made so, and its structure may differ.", "known_errors": "Against PySCF's r²SCAN with all electrons in 11 small molecules, the gradients at In, Ga and Zn were on average 10 to 12% too small with the usual potentials, and 2 to 4% with semicore ones, which free the next s and p shells. With either they were about 4% too small at O, and 3% too large at H. In four cells of amorphous InGaZnO₄, semicore potentials raised In's by 10%, Ga's by 9% and Zn's by 4%. No value here is corrected for that. In five defects' cells with the usual potentials, a cutoff of 600 eV or four k-points moved an element's in r²SCAN by under 1% on average. No larger cell was tried, and no second code has repeated a film.", "lab_check": "Against seven measured couplings of Zn, Ga and O in crystalline oxides and hydroxides, r²SCAN's median miss was 20%, which misses our bar of 15%, LAK's 20% and HSE06's 18%. r²SCAN's were 20 to 26% too small at three Ga, 43% at the one Zn, and up to 17% too large at three O. With semicore potentials, which we tried afterwards, its median miss was 18%. We found none at In or H, or in a film.", "series": "Quadrupole couplings: added H atoms in amorphous In–Ga–Zn oxide (In:Ga:Zn = 2:1:1)", "cell": {"name": "cell 3, site 80", "atoms_with_no_defect": "In36 Ga18 Zn18 O99", "side_Å": 13.0, "film's_density_g/cm³": 6.1}, "charge": "−1", "hydrogen_is": "a hydroxyl", "atoms_within_4_Å_of_the_defect_or_described_below,_by_their_numbers_in_this_cell,_xyz_in_Å": "H 171: 0.00 0.00 0.00; O 80: 0.65 -0.76 -0.11; O 167: -0.81 1.22 0.67; In 26: 0.01 -2.66 0.75; O 77: -0.06 0.16 -2.77; In 35: 1.09 -1.53 -2.05; In 9: -0.58 0.76 2.73; O 117: -2.75 -0.92 0.28; In 24: 2.69 -0.21 1.24; O 130: -0.63 -1.41 2.59; O 158: 1.51 0.88 2.55; In 7: -2.90 1.13 0.32; In 23: -0.66 3.04 -0.35; O 93: -1.04 -2.58 -1.67; O 104: 1.32 2.83 -1.40; Ga 48: 0.92 1.70 -2.85; O 145: -2.29 2.00 -1.63; O 106: 1.89 -2.22 1.98; Ga 50: -2.47 -1.54 2.02; Ga 53: -2.77 -2.05 -1.20; O 124: 1.59 -3.30 -0.47; O 83: -2.74 0.44 2.72; In 1: -2.00 0.45 -3.32; O 105: -1.95 -3.20 1.19; Ga 52: 3.98 -1.15 -0.84", "about_this_form": ["In r²SCAN this form's highest filled level lies over the conduction edge or within 0.3 eV of it, so in a larger cell the band may take its electrons.", "Its H is bonded as at charge +1, and metals nearby trap the two further electrons. Except in Ga-rich films with no In, such forms nearly always lie over their site's form at +1 in HSE06, even with the Fermi level at the conduction edge.", "The film doesn't go back once this defect is undone, so its changes include a lasting rearrangement."], "nuclei": [{"nucleus": "²H of atom 171", "is": "a hydroxyl's H", "neighbours_(and_how_many_O_each_metal_has)": "nearest O at 1.004 and 1.61 Å; its O has In at 2.13 Å (6 O), In at 2.18 Å (6 O), In at 2.51 Å (5 O)", "C_Q_MHz": {"r²SCAN": 0.185, "LAK": 0.183, "HSE06": 0.186}, "η": {"r²SCAN": 0.04, "LAK": 0.05, "HSE06": 0.05}}, {"nucleus": "¹⁷O of atom 80", "is": "a hydroxyl's O", "neighbours_(and_how_many_O_each_metal_has)": "In at 2.13 Å (6 O), In at 2.18 Å (6 O), In at 2.51 Å (5 O); H at 1.004 Å", "from_the_defect_Å": 1.0, "in_the_perfect_film": "Ga at 1.90 Å (4 O), In at 2.12 Å (5 O), In at 2.14 Å (6 O)", "moved_from_there_Å": 1.86, "in_the_perfect_film_in_r²SCAN": {"C_Q_MHz": 4.13, "η": 0.81}, "C_Q_MHz": {"r²SCAN": -4.21, "LAK": -4.4, "HSE06": -4.3}, "η": {"r²SCAN": 0.59, "LAK": 0.54, "HSE06": 0.63}}, {"nucleus": "¹¹⁵In of atom 24", "is": "a metal with a share of the trapped electrons", "neighbours": "O at 2.08, 2.19, 2.29, 2.49 and 2.51 Å; nearest metal Ga at 2.62 Å", "from_the_defect_Å": 2.97, "in_the_perfect_film": "O at 2.07, 2.09, 2.12, 2.12 and 2.26 Å; nearest metal Ga at 3.18 Å", "moved_from_there_Å": 0.31, "s_electrons_gained_in_r²SCAN": 0.12, "in_the_perfect_film_in_r²SCAN": {"C_Q_MHz": -71, "η": 0.38}, "C_Q_MHz": {"r²SCAN": -380, "LAK": -394, "HSE06": -408}, "η": {"r²SCAN": 0.22, "LAK": 0.21, "HSE06": 0.22}}, {"nucleus": "⁷¹Ga of atom 52", "is": "a metal with a share of the trapped electrons", "neighbours": "O at 1.83, 1.87 and 1.89 Å; nearest metal In at 2.62 Å", "from_the_defect_Å": 4.23, "in_the_perfect_film": "O at 1.80, 1.82, 1.84 and 1.90 Å; nearest metal In at 3.05 Å", "moved_from_there_Å": 0.34, "s_electrons_gained_in_r²SCAN": 0.08, "in_the_perfect_film_in_r²SCAN": {"C_Q_MHz": 17.3, "η": 0.57}, "C_Q_MHz": {"r²SCAN": 14.3, "LAK": 15.0, "HSE06": 14.8}, "η": {"r²SCAN": 0.6, "LAK": 0.42, "HSE06": 0.57}}], "other_atoms_within_4_Å": {"columns": "the atom (and its neighbours), its distance from the defect in Å, C_Q in MHz in the perfect film in r²SCAN, the same here in r²SCAN, LAK and HSE06, and η here in r²SCAN", "rows": ["O 167 (In3) 1.61 3.80 -2.67 -2.51 -2.82 0.93", "In 26 (6 O, was 5 O) 2.76 -403 -322 -319 -342 0.64", "O 77 (In2Ga) 2.78 5.76 5.48 4.98 5.79 0.27", "In 35 (6 O) 2.78 305 -303 -299 -317 0.61", "In 9 (6 O) 2.89 143 89 89 95 0.37", "O 117 (InGa2) 2.91 5.23 4.92 4.53 5.19 0.40", "O 130 (In3Ga, was In2Ga) 3.02 -4.64 -3.78 -3.60 -3.91 0.58", "O 158 (In3) 3.09 2.83 3.98 3.62 4.23 0.36", "In 7 (6 O) 3.12 316 345 343 362 0.74", "In 23 (6 O) 3.13 -218 -191 -190 -202 0.45", "O 93 (In2Ga2) 3.24 3.15 4.16 3.91 4.37 0.81", "O 104 (In2Ga2) 3.42 -2.53 -2.84 -2.80 -2.84 0.40", "Ga 48 (4 O) 3.45 21.5 25.3 25.2 26.1 0.34", "O 145 (In4) 3.45 -2.05 -2.05 -1.95 -2.12 0.44", "O 106 (In4, was In3) 3.53 4.53 2.49 2.37 2.56 0.73", "Ga 50 (5 O) 3.54 11.9 -11.7 -11.6 -12.1 0.68", "Ga 53 (4 O) 3.65 -8.4 -11.9 -12.0 -12.3 0.51", "O 124 (In4) 3.69 2.45 -1.69 -1.58 -1.80 0.75", "O 83 (In2Ga2) 3.88 -3.75 -3.54 -3.38 -3.67 0.13", "In 1 (5 O) 3.91 170 197 195 210 0.60", "O 105 (In2Ga) 3.93 6.23 6.14 5.80 6.35 0.75"]}, "run_times": ["r²SCAN ground state, with core levels and field gradients, in VASP, 2 runs (171 to 172 atoms): 449 to 623 s each on 16 vCPUs (AMD EPYC, Intel Xeon).", "LAK ground state, with core levels and field gradients, in VASP (172 atoms): 721 s on 16 vCPUs (Intel Xeon).", "HSE06 ground state, with core levels and field gradients, in VASP (172 atoms): 2,815 s on 16 vCPUs (Intel Xeon)."]}